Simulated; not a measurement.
{"material": "amorphous Ta₀.₆Si₀.₄O₂.₃ on monolayer MoTe₂", "family": "amorphous insulators on monolayer channels", "design": {"channel": "MoTe2", "host": "Ta", "guest": "Si", "share": 0.4, "nitrogen": 0}, "what": "one periodic stack of amorphous Ta₀.₆Si₀.₄O₂.₃ and monolayer MoTe₂, with two interfaces", "formula": "Mo12Ta26H8O103Si17Te24", "method": "A stack is periodic, with one perfect trigonal prismatic sheet of 12 formula units between the two faces of a film of the insulator. The film was melted and quenched alone by the learned potential PET-MAD, with every mass set to 25 u, and four hydrogens on each face, which extra anions balance (two H₂O in an oxide). Restraints kept it within 21 Å, the anions apart, and each hydrogen on an anion near its face. That potential, with D3's dispersion, laid the sheet on the film and set the stack's height. Then r²SCAN+rVV10 relaxed its atoms for up to about eight steps at Γ, and r²SCAN at one other k-point lined up the sheet and the film's middle by the potentials at their atoms. The insulator's edges are medians over 6 cells of the glass alone, which PET-MAD quenched and r²SCAN relaxed. They are from PBE0 with 1/ε∞ of exact exchange, in one snapshot of PET-MAD's zero-point and 300 K vibrations. The sheet is cut from the 2H crystal, as r²SCAN+rVV10 relaxes that. Its edges are the free sheet's in HSE06, each moved as spin–orbit coupling moves r²SCAN's. The code is our DFT code, but for the crystal, the spin–orbit shifts and the glass's ε∞, which are VASP's.", "check_against_measurements": {"summary": "This method failed its check, against 20 barriers for holes by photoemission on MoS₂ and WS₂ of one or more layers. A change of insulator was 1.31 eV off (root mean square), where 0.5 was allowed and predicting no change gives 1.28. The values were 1.0 eV off, and the worst, one each of TiO₂ and ZnO, 2.5 eV. Three changes of channel on silica were 0.95 eV off, against 0.57. Six conduction edges by internal photoemission were from 0.4 eV too low to 1.4 eV too high. These figures are from before hydrogen was tethered to the anions in the melt. The channel's gap, which the barrier for electrons subtracts, is unchecked, as are the density, the permittivity and the bonds.", "properties": {}}, "caveats": ["The barriers rest on the dipoles of the film's faces, which the potential and the assumed amount of hydrogen set, and the standard errors leave that out. The potential feels no long-range field, and nothing keeps a film unpolarised. So a stack's barriers are for the film's middle, between faces whose own can differ by 2 eV. An insulator that is grown on a sheet may meet it quite differently, and its screening of the sheet's gap isn't included.", "A stack has a gap if r²SCAN gives it over 0.3 eV at its one k-point. The others are averaged in, and the mean is unsound if they are the majority.", "By our own rule, a cell is partly crystallised if its cations' strongest Bragg peak is over half a perfect crystal's. Glassy ones have 0.15 to 0.4 of it, and some lie between.", "The hybrid's gaps of these glasses can miss those of real films by about 2 eV either way. Silica's is 9.9 eV against a measured 8.9 (Afanas'ev and Stesmans, 2000).", "The quick quench leaves defects in some films, such as molecules of water, or silicon with under four anions."], "this_stack": {"electron_barrier_ev": 0.54, "hole_barrier_ev": 4.47, "r2scan_gap_at_one_k_point_ev": 0.907}, "mean_of_all_stacks": {"electron_barrier_ev": 0.659, "hole_barrier_ev": 4.347, "percent_with_a_gap": 93.75}, "partly_crystallised": false, "strongest_bragg_peak_of_the_cations": 0.268, "closest_pair_across_without_hydrogen": {"atoms": "Te–O", "angstrom": 3.29}, "hydrogens_on_no_anion": 0, "oxygens_with_two_or_more_hydrogens": 0, "silicons_with_under_four_anions": 0, "quench_ps": 13.8, "structure_from_learned_potential": {"lattice_angstrom": [[12.271, 0.0, 0.0], [-6.135, 10.627, 0.0], [0.0, 0.0, 28.305]], "sites_fractional": [["Mo", 0.2001, 0.6881, 0.0647], ["Te", 0.8685, 0.3547, 0.001], ["Te", 0.8661, 0.3542, 0.1278], ["Mo", 0.3676, 0.0215, 0.0634], ["Te", 0.0337, 0.6859, 0.0003], ["Te", 0.0336, 0.6893, 0.1277], ["Mo", 0.2, 0.1878, 0.0646], ["Te", 0.8668, 0.8544, 0.9991], ["Te", 0.8681, 0.8556, 0.1259], ["Mo", 0.3675, 0.5211, 0.0649], ["Te", 0.0356, 0.1904, 0.0005], ["Te", 0.0328, 0.1861, 0.1279], ["Mo", 0.5346, 0.855, 0.0625], ["Te", 0.2007, 0.5215, 0.0025], ["Te", 0.2013, 0.5219, 0.1286], ["Mo", 0.5337, 0.354, 0.0648], ["Te", 0.2005, 0.0222, 0.0002], ["Te", 0.2, 0.0191, 0.1267], ["Mo", 0.7009, 0.6882, 0.063], ["Te", 0.3669, 0.354, 0.0018], ["Te", 0.3669, 0.3535, 0.1284], ["Mo", 0.8679, 0.0221, 0.063], ["Te", 0.5318, 0.6853, 0.9999], ["Te", 0.5366, 0.6907, 0.1263], ["Mo", 0.7001, 0.1881, 0.064], ["Te", 0.3654, 0.8532, 0.0001], ["Te", 0.37, 0.8555, 0.1264], ["Mo", 0.8673, 0.5213, 0.0643], ["Te", 0.5342, 0.1886, 0.0004], ["Te", 0.5329, 0.1866, 0.1278], ["Mo", 0.0334, 0.8537, 0.0628], ["Te", 0.7001, 0.5196, 0.0006], ["Te", 0.7005, 0.5228, 0.1276], ["Mo", 0.0342, 0.3546, 0.0651], ["Te", 0.701, 0.0226, 0.9996], ["Te", 0.7005, 0.0206, 0.1266], ["Ta", 0.6886, 0.2313, 0.6294], ["O", 0.2877, 0.5323, 0.5935], ["Ta", 0.3262, 0.4156, 0.7781], ["O", 0.0852, 0.746, 0.7392], ["Ta", 0.309, 0.4766, 0.656], ["Ta", 0.0278, 0.7164, 0.5973], ["O", 0.7912, 0.2908, 0.3527], ["O", 0.1858, 0.263, 0.7516], ["Ta", 0.6112, 0.9168, 0.5396], ["Ta", 0.1366, 0.0829, 0.2899], ["O", 0.2482, 0.676, 0.765], ["Si", 0.5663, 0.4072, 0.8358], ["O", 0.6064, 0.5079, 0.5442], ["Ta", 0.939, 0.907, 0.6195], ["O", 0.8678, 0.2971, 0.5245], ["O", 0.5056, 0.3772, 0.889], ["O", 0.0776, 0.2065, 0.2971], ["O", 0.9442, 0.0601, 0.7549], ["O", 0.028, 0.6343, 0.4667], ["O", 0.6463, 0.6415, 0.4702], ["O", 0.1857, 0.9882, 0.329], ["O", 0.0135, 0.2238, 0.5614], ["Si", 0.6168, 0.7728, 0.3434], ["O", 0.0887, 0.7035, 0.2734], ["O", 0.3143, 0.4776, 0.9101], ["O", 0.6267, 0.656, 0.3681], ["O", 0.9682, 0.9551, 0.273], ["O", 0.5705, 0.9081, 0.4745], ["O", 0.0032, 0.4893, 0.7276], ["O", 0.7865, 0.4637, 0.508], ["O", 0.4998, 0.5543, 0.6405], ["O", 0.7773, 0.3231, 0.683], ["O", 0.8952, 0.7369, 0.3078], ["Ta", 0.4659, 0.8799, 0.6585], ["O", 0.942, 0.3911, 0.4386], ["O", 0.0348, 0.6913, 0.3649], ["O", 0.05, 0.024, 0.5755], ["Ta", 0.6214, 0.0071, 0.4169], ["O", 0.6235, 0.1437, 0.452], ["O", 0.5304, 0.3339, 0.3329], ["O", 0.9919, 0.0551, 0.6628], ["O", 0.2822, 0.8795, 0.2275], ["Ta", 0.1263, 0.1651, 0.5372], ["O", 0.9276, 0.8525, 0.7283], ["O", 0.4454, 0.3777, 0.803], ["O", 0.9837, 0.562, 0.5638], ["Si", 0.668, 0.2292, 0.7969], ["O", 0.877, 0.5207, 0.3008], ["O", 0.3968, 0.0388, 0.4854], ["O", 0.9168, 0.6534, 0.8502], ["Si", 0.2412, 0.7744, 0.2687], ["O", 0.4999, 0.8768, 0.5897], ["O", 0.3808, 0.4681, 0.7167], ["Ta", 0.152, 0.65, 0.7093], ["Ta", 0.9226, 0.2887, 0.3907], ["O", 0.7788, 0.7484, 0.231], ["O", 0.1945, 0.3275, 0.4806], ["Si", 0.6561, 0.4044, 0.5378], ["Si", 0.871, 0.1903, 0.5566], ["O", 0.1789, 0.3098, 0.6617], ["O", 0.6826, 0.7702, 0.7256], ["O", 0.205, 0.3942, 0.8272], ["O", 0.0934, 0.9042, 0.4662], ["Si", 0.5456, 0.1373, 0.4995], ["Ta", 0.1798, 0.3477, 0.335], ["O", 0.555, 0.2725, 0.5118], ["O", 0.7602, 0.8407, 0.6252], ["O", 0.1795, 0.8184, 0.5783], ["O", 0.2298, 0.895, 0.4081], ["O", 0.9184, 0.7763, 0.5748], ["O", 0.8645, 0.7092, 0.4225], ["O", 0.4411, 0.8339, 0.816], ["Ta", 0.2562, 0.4579, 0.5337], ["Si", 0.8127, 0.6527, 0.8146], ["O", 0.3, 0.8356, 0.3195], ["Ta", 0.7343, 0.392, 0.3292], ["Si", 0.5743, 0.614, 0.5207], ["O", 0.4259, 0.1024, 0.3016], ["Ta", 0.3373, 0.9828, 0.3527], ["O", 0.4007, 0.596, 0.7937], ["O", 0.2819, 0.4841, 0.2952], ["O", 0.5569, 0.0763, 0.6468], ["O", 0.7051, 0.9497, 0.7867], ["O", 0.2998, 0.685, 0.2555], ["Si", 0.5003, 0.2455, 0.2835], ["O", 0.5202, 0.9243, 0.7227], ["O", 0.5707, 0.1315, 0.7582], ["Si", 0.845, 0.8198, 0.2803], ["Si", 0.2147, 0.4793, 0.8722], ["Ta", 0.0361, 0.7555, 0.4274], ["Si", 0.8852, 0.3493, 0.7244], ["Ta", 0.389, 0.2983, 0.3822], ["Ta", 0.5705, 0.9791, 0.7852], ["O", 0.6693, 0.3473, 0.5906], ["O", 0.2593, 0.6234, 0.8554], ["O", 0.0163, 0.6382, 0.6605], ["O", 0.4643, 0.6064, 0.2345], ["Si", 0.3817, 0.6243, 0.2761], ["Si", 0.3407, 0.6841, 0.8071], ["Ta", 0.9315, 0.7107, 0.7077], ["O", 0.7712, 0.6512, 0.67], ["O", 0.8216, 0.792, 0.8151], ["O", 0.9427, 0.2584, 0.7097], ["O", 0.6736, 0.5537, 0.8339], ["O", 0.2466, 0.1251, 0.5099], ["O", 0.5238, 0.4239, 0.4179], ["O", 0.5935, 0.0811, 0.5411], ["O", 0.8323, 0.6159, 0.7615], ["O", 0.484, 0.7144, 0.315], ["Si", 0.979, 0.6692, 0.3121], ["O", 0.7404, 0.4851, 0.3825], ["O", 0.7845, 0.0386, 0.5447], ["Ta", 0.9566, 0.4744, 0.5071], ["O", 0.7967, 0.1169, 0.404], ["O", 0.6494, 0.2974, 0.2732], ["O", 0.8126, 0.201, 0.6078], ["O", 0.6133, 0.7551, 0.5413], ["O", 0.2803, 0.2415, 0.325], ["O", 0.2265, 0.5514, 0.6829], ["O", 0.026, 0.8416, 0.6526], ["Si", 0.1235, 0.2146, 0.443], ["O", 0.3839, 0.1376, 0.3987], ["O", 0.3056, 0.3979, 0.3845], ["O", 0.7385, 0.8346, 0.3091], ["O", 0.0271, 0.106, 0.4783], ["O", 0.0515, 0.3918, 0.3449], ["O", 0.2252, 0.1756, 0.4224], ["O", 0.2945, 0.7903, 0.6715], ["Ta", 0.8157, 0.8893, 0.7644], ["Ta", 0.6829, 0.5882, 0.4137], ["O", 0.8088, 0.3129, 0.7741], ["Ta", 0.2616, 0.0427, 0.4563], ["O", 0.5223, 0.7669, 0.6631], ["O", 0.2558, 0.3173, 0.5647], ["O", 0.657, 0.118, 0.8322], ["O", 0.4927, 0.9948, 0.378], ["O", 0.4432, 0.2823, 0.2395], ["O", 0.2133, 0.1018, 0.2351], ["O", 0.4226, 0.5501, 0.511], ["O", 0.1246, 0.4894, 0.5145], ["O", 0.6272, 0.3225, 0.8213], ["Ta", 0.0475, 0.1871, 0.7078], ["O", 0.6245, 0.8695, 0.3826], ["Ta", 0.6435, 0.6999, 0.663], ["O", 0.0807, 0.4231, 0.8999], ["O", 0.0575, 0.238, 0.3976], ["H", 0.6888, 0.7139, 0.2296], ["H", 0.3536, 0.2192, 0.2333], ["H", 0.2605, 0.9447, 0.2315], ["H", 0.4334, 0.5209, 0.2243], ["H", 0.5652, 0.4069, 0.9147], ["H", 0.9979, 0.6829, 0.8358], ["H", 0.0143, 0.4249, 0.8825], ["H", 0.3686, 0.4466, 0.8995]]}, "structure_after_r2scan": {"lattice_angstrom": [[12.271, 0.0, 0.0], [-6.135, 10.627, 0.0], [0.0, 0.0, 28.305]], "sites_fractional": [["Mo", 0.2684, 0.7497, 0.0654], ["Te", 0.9356, 0.4162, 0.0022], ["Te", 0.9355, 0.4153, 0.1286], ["Mo", 0.4375, 0.0837, 0.0645], ["Te", 0.1022, 0.7485, 0.0014], ["Te", 0.1021, 0.7495, 0.1291], ["Mo", 0.2679, 0.2486, 0.0654], ["Te", 0.9361, 0.9159, 0.0015], ["Te", 0.9371, 0.9169, 0.128], ["Mo", 0.4362, 0.5845, 0.0652], ["Te", 0.1033, 0.2496, 0.0012], ["Te", 0.1022, 0.2488, 0.1291], ["Mo", 0.6039, 0.9158, 0.0642], ["Te", 0.2688, 0.5837, 0.0019], ["Te", 0.2685, 0.5828, 0.1287], ["Mo", 0.6035, 0.4153, 0.066], ["Te", 0.2694, 0.0831, 0.0014], ["Te", 0.2704, 0.0818, 0.128], ["Mo", 0.769, 0.7489, 0.065], ["Te", 0.4368, 0.4164, 0.003], ["Te", 0.4353, 0.4165, 0.1287], ["Mo", 0.9371, 0.084, 0.0648], ["Te", 0.6026, 0.7484, 0.0009], ["Te", 0.6039, 0.7511, 0.1282], ["Mo", 0.7681, 0.2488, 0.0651], ["Te", 0.4355, 0.9153, 0.0013], ["Te", 0.4384, 0.9168, 0.1279], ["Mo", 0.936, 0.5833, 0.0655], ["Te", 0.6031, 0.2506, 0.0013], ["Te", 0.6026, 0.248, 0.1292], ["Mo", 0.1031, 0.9152, 0.0648], ["Te", 0.7688, 0.5816, 0.002], ["Te", 0.7696, 0.583, 0.1292], ["Mo", 0.1028, 0.415, 0.0651], ["Te", 0.7702, 0.0836, 0.001], ["Te", 0.7693, 0.082, 0.1282], ["Ta", 0.6508, 0.2032, 0.6197], ["O", 0.2855, 0.5433, 0.5904], ["Ta", 0.2854, 0.3835, 0.773], ["O", 0.0578, 0.7249, 0.7336], ["Ta", 0.2728, 0.4439, 0.6488], ["Ta", 0.0293, 0.7289, 0.5907], ["O", 0.7818, 0.2759, 0.3598], ["O", 0.1437, 0.234, 0.7462], ["Ta", 0.6336, 0.8817, 0.55], ["Ta", 0.1367, 0.0703, 0.2993], ["O", 0.2103, 0.6405, 0.7586], ["Si", 0.5246, 0.3693, 0.8258], ["O", 0.5764, 0.4771, 0.5415], ["Ta", 0.9085, 0.8872, 0.615], ["O", 0.8578, 0.3009, 0.5314], ["O", 0.4768, 0.362, 0.8799], ["O", 0.0822, 0.1986, 0.3021], ["O", 0.9002, 0.0382, 0.7508], ["O", 0.0191, 0.6269, 0.466], ["O", 0.6416, 0.6411, 0.4744], ["O", 0.1913, 0.9841, 0.341], ["O", 0.0016, 0.2213, 0.5646], ["Si", 0.6086, 0.7563, 0.3474], ["O", 0.0858, 0.706, 0.2773], ["O", 0.2969, 0.4554, 0.9039], ["O", 0.6209, 0.6394, 0.371], ["O", 0.9663, 0.9432, 0.2897], ["O", 0.5869, 0.8742, 0.4852], ["O", 0.9645, 0.4688, 0.7187], ["O", 0.7743, 0.4609, 0.5054], ["O", 0.479, 0.5301, 0.6394], ["O", 0.7381, 0.3008, 0.676], ["O", 0.8724, 0.7092, 0.3073], ["Ta", 0.4402, 0.8701, 0.654], ["O", 0.9321, 0.3752, 0.443], ["O", 0.0312, 0.7011, 0.3675], ["O", 0.0411, 0.0231, 0.5809], ["Ta", 0.6185, 0.9793, 0.4288], ["O", 0.6162, 0.1074, 0.4681], ["O", 0.5271, 0.3248, 0.3414], ["O", 0.9461, 0.0257, 0.6607], ["O", 0.2901, 0.8784, 0.2346], ["Ta", 0.118, 0.1638, 0.5437], ["O", 0.9175, 0.8448, 0.725], ["O", 0.3987, 0.3353, 0.7951], ["O", 0.9773, 0.5684, 0.561], ["Si", 0.6305, 0.1943, 0.7897], ["O", 0.8851, 0.5089, 0.3092], ["O", 0.3856, 0.0245, 0.4965], ["O", 0.8706, 0.6081, 0.8298], ["Si", 0.2386, 0.7707, 0.2745], ["O", 0.5132, 0.8897, 0.5834], ["O", 0.3339, 0.4367, 0.7095], ["Ta", 0.1203, 0.6208, 0.7019], ["Ta", 0.9131, 0.2708, 0.3957], ["O", 0.7899, 0.7662, 0.2311], ["O", 0.184, 0.3156, 0.4858], ["Si", 0.6426, 0.3907, 0.5353], ["Si", 0.8582, 0.1872, 0.5601], ["O", 0.1353, 0.2822, 0.6565], ["O", 0.6655, 0.7648, 0.706], ["O", 0.1727, 0.3645, 0.8234], ["O", 0.0845, 0.9026, 0.4712], ["Si", 0.5332, 0.1289, 0.5072], ["Ta", 0.1771, 0.3375, 0.3412], ["O", 0.5459, 0.2672, 0.5044], ["O", 0.7391, 0.8695, 0.6051], ["O", 0.1814, 0.8256, 0.5707], ["O", 0.2277, 0.8865, 0.4181], ["O", 0.9185, 0.7837, 0.5647], ["O", 0.8591, 0.7105, 0.4261], ["O", 0.401, 0.8014, 0.8095], ["Ta", 0.2453, 0.4585, 0.533], ["Si", 0.7686, 0.6152, 0.7957], ["O", 0.2947, 0.828, 0.3267], ["Ta", 0.7357, 0.3856, 0.3358], ["Si", 0.5517, 0.5846, 0.5202], ["O", 0.4343, 0.0937, 0.314], ["Ta", 0.3391, 0.9716, 0.3628], ["O", 0.3647, 0.565, 0.7868], ["O", 0.2769, 0.4737, 0.3015], ["O", 0.5175, 0.0536, 0.6476], ["O", 0.6648, 0.9058, 0.7829], ["O", 0.2885, 0.6735, 0.2636], ["Si", 0.4987, 0.2345, 0.2925], ["O", 0.4956, 0.8869, 0.7161], ["O", 0.5351, 0.092, 0.7514], ["Si", 0.8383, 0.8107, 0.2844], ["Si", 0.1889, 0.4509, 0.8698], ["Ta", 0.0319, 0.7566, 0.4308], ["Si", 0.8428, 0.3277, 0.7165], ["Ta", 0.3868, 0.2885, 0.3903], ["Ta", 0.5372, 0.9441, 0.7807], ["O", 0.6573, 0.3474, 0.5888], ["O", 0.2249, 0.5911, 0.85], ["O", 0.0043, 0.6341, 0.6521], ["O", 0.4568, 0.6033, 0.2384], ["Si", 0.3735, 0.6137, 0.2805], ["Si", 0.3028, 0.6508, 0.8016], ["Ta", 0.9226, 0.7103, 0.6983], ["O", 0.7815, 0.7038, 0.6462], ["O", 0.7728, 0.7508, 0.8007], ["O", 0.9058, 0.2394, 0.7053], ["O", 0.6309, 0.5097, 0.8122], ["O", 0.2417, 0.1248, 0.518], ["O", 0.5212, 0.4181, 0.4253], ["O", 0.5821, 0.1209, 0.559], ["O", 0.7918, 0.5947, 0.74], ["O", 0.4754, 0.7005, 0.3203], ["Si", 0.9732, 0.6624, 0.315], ["O", 0.7396, 0.4788, 0.3891], ["O", 0.7744, 0.0451, 0.5391], ["Ta", 0.9432, 0.4701, 0.5071], ["O", 0.7873, 0.0983, 0.4116], ["O", 0.6483, 0.2928, 0.281], ["O", 0.7904, 0.1809, 0.6107], ["O", 0.5885, 0.698, 0.5585], ["O", 0.2814, 0.2321, 0.3332], ["O", 0.1881, 0.5225, 0.6733], ["O", 0.022, 0.8427, 0.646], ["Si", 0.1147, 0.2006, 0.4486], ["O", 0.3834, 0.1303, 0.4097], ["O", 0.2988, 0.3852, 0.3924], ["O", 0.7279, 0.8207, 0.3124], ["O", 0.0196, 0.0957, 0.4856], ["O", 0.0439, 0.3757, 0.3514], ["O", 0.219, 0.1639, 0.4295], ["O", 0.2692, 0.7733, 0.6668], ["Ta", 0.7809, 0.8629, 0.7533], ["Ta", 0.6805, 0.5817, 0.4187], ["O", 0.7688, 0.2895, 0.7671], ["Ta", 0.2557, 0.036, 0.4653], ["O", 0.4956, 0.7505, 0.6473], ["O", 0.2457, 0.3258, 0.5718], ["O", 0.6285, 0.0859, 0.8246], ["O", 0.4852, 0.9719, 0.3931], ["O", 0.4366, 0.2622, 0.2481], ["O", 0.2061, 0.0739, 0.2446], ["O", 0.407, 0.5399, 0.505], ["O", 0.1119, 0.4841, 0.5141], ["O", 0.5763, 0.2745, 0.8157], ["Ta", 0.0039, 0.1621, 0.7036], ["O", 0.6185, 0.8496, 0.3888], ["Ta", 0.6117, 0.6919, 0.6425], ["O", 0.0611, 0.3946, 0.9005], ["O", 0.0482, 0.2183, 0.4026], ["H", 0.7072, 0.7527, 0.2233], ["H", 0.349, 0.1986, 0.2407], ["H", 0.2583, 0.9367, 0.2337], ["H", 0.4221, 0.5341, 0.2163], ["H", 0.5309, 0.3711, 0.906], ["H", 0.9582, 0.6562, 0.8215], ["H", 0.9945, 0.4076, 0.8895], ["H", 0.3487, 0.4202, 0.8947]]}, "definitions": "The barrier for holes is the channel's valence edge less the insulator's, and that for electrons is the insulator's conduction edge less the channel's. By our own rule, the glass's valence edge passes over one filled level for every 20 anions, which in oxides usually puts it 0.2 to 0.7 eV under the highest, and with nitrogen can put it further. Its conduction edge passes over up to as many empty levels that are spread over fewer than ten atoms.", "run_times": ["r²SCAN and HSE06 on the channel in our DFT code, 2 runs (3 to 12 atoms): 17 to 235 s each on 16 vCPUs (AMD EPYC, Intel Xeon).", "melt, quench and vibrations of the glass with PET-MAD, 6 runs (99 atoms): 1,942 to 2,043 s each on 4 vCPUs (AMD EPYC).", "r²SCAN relaxation of the glass in our DFT code, 6 runs (99 atoms): 217 to 488 s each on 16 vCPUs (AMD EPYC, Intel Xeon).", "levels of the glass in our DFT code, once with HSE06 and twice with dielectric-dependent PBE0, 6 runs (99 atoms): 219 to 528 s each on 16 vCPUs (AMD EPYC, Intel Xeon).", "melt and quench of the film with PET-MAD, 16 runs (154 atoms): 1,973 to 4,379 s each on 4 vCPUs (AMD EPYC).", "relaxation of the sheet on the film with PET-MAD and D3, 16 runs (190 atoms): 399 to 1,083 s each on 4 vCPUs (AMD EPYC).", "r²SCAN+rVV10 relaxation of the stack in our DFT code, 16 runs (190 atoms): 108 to 1,097 s each on 16 vCPUs (AMD EPYC, Intel Xeon)."]}